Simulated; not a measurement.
{"case": "Y in place of Ti at the interface of Ti(0001) on 4H-SiC(0001)", "method": "The results below are calculated by density functional theory, and not measured. Each follows the name of its functional. The learned potential PET-MAD relaxed 55 starting structures. From its lowest, r²SCAN in our DFT code (PAW, 500 eV, Gaussian smearing of 0.1 eV) relaxed 3 to 0.02 eV/Å on a shifted 4×4 k-mesh, and gave the listed sites' values on 8×8. The slab has a dipole correction. Its two ends are held, at the distance that PET-MAD's relaxation or else the clean cell gave, unless r²SCAN's stress across it was over 0.3 GPa and so reset that. HSE06, also in our DFT code, ran on the whole cell at r²SCAN's structures. Its value is its difference from r²SCAN on 5×5, added to r²SCAN's. Taking that on 4×4 instead moves the energies and shifts that are given by up to 0.03 eV. For 3 of HSE06's sites our DFT code warned that a state with a gap or unpaired electrons might lie lower, which wasn't pursued. Band edges are the bulk crystal's in the same functional, placed in the cell by the potential at its atoms. For the lower density, only each region's lowest site, and any undistorted rival of a distorted one, were relaxed again by r²SCAN in a wider cell, with spin where they had it and values on 3×3. The meshes leave a change of under about 0.03 eV between the densities unresolved. A site has spin only where a moment is given. Nothing has spin–orbit coupling.", "check_against_measurements": "Too few measurements were found to check this method on compounds: r²SCAN missed 5 measured shifts of the barrier, all but one by hydrogen at an unknown density, by 0.06 eV (root mean square), against 0.14 eV for guessing no change. At contacts on Si and Ge the same method failed its checks of both segregation energies and shifts. No measurement tested a segregation or partition energy at a contact on a compound, which site is lowest, the barriers themselves, or any value in HSE06 or at the lower density.", "numerical_checks": "In 24 cases at contacts, r²SCAN single points in VASP came within 0.08 eV of our DFT code's for one segregation energy each and any shift, and a finer k-mesh moved those by up to 0.04 eV. A longer search found no lower site for that energy but for a form of Se in Si that only a dense sheet can take. A slab thinner by a fifth moved four dopants' energies at one contact by up to 0.07 eV from the semiconductor's interior and 0.13 eV from the metal's.", "limits": "This is one ordered interface at 0 K, with one dopant atom in each cell. It has no steps, dislocations, vacancies, clusters or second phases, which can dominate a real sample, and nothing tests whether so much of the dopant would dissolve.", "interface": "Calculated figures here are r²SCAN's, unless another method is named. Ti (hcp, space group P6_3/mmc, with a = 2.93 and c = 4.64 Å before straining) is laid with its (0001) face on 4H-SiC(0001), and its [1 0 −1 0] direction along the semiconductor's [1 0 −1 0]. The semiconductor has r²SCAN's own lattice, and the contact is strained to fit it, by +4.9% both along that direction and across it. That leaves it under a mean tension of 5.9 GPa, which a relaxed film lacks. That stress lowers a dopant's energy inside the contact by about 0.18 eV for each 5 Å³ that it adds, and does the opposite for one that shrinks the crystal. This orientation was picked because it fits a small cell, and needn't be the one in which a real film grows. The 4H-SiC ends in a plane of 4 Si. The next plane has 4 Ti, and the one over it 4 Ti. The bonds from the semiconductor to the contact, up to 1.2 times the sum of the covalent radii, are 12 Si–Ti of 2.66 Å and 4 C–Ti of 2.61 Å. The slab has 23 Å of the semiconductor under 16 Å of the contact. The contact's far face is held on the strained crystal's sites, and is covered by 4 hydrogen atoms, since it turned magnetic when bare. Hydrogen closes every bond of the semiconductor's far face. A thick or doped crystal would screen the semiconductor's polarisation, but this slab doesn't, so an electron's energy falls by 0.025 eV for each Å of depth. The learned potential PET-MAD searched over where the contact begins and how the two lie, with single atoms of Ti added or removed, and r²SCAN relaxed 3 of its lowest structures. The lowest of those was taken. Short anneals with that potential then found no lower arrangement of the same atoms. The search may have missed a lower structure, and kept only abrupt ones, so any mixing or further reaction of the two crystals is left out. The structure wasn't compared with a measured one.", "definitions": "The segregation energy is that of the cell with Y on the lowest site found at the interface, less that with it on the lowest found in one side's interior, both in place of Ti. It is negative where the dopant prefers the interface, which reaches from about 2.6 Å under the boundary to 4.3 Å over it. The boundary is the height at which 4H-SiC, below, meets Ti. The energies in sites count from that lowest site at the interface. Every cell is neutral and has one dopant, so in an interior too the dopants form a sheet. Its carriers can pass to the other side, 1 to 2 nm away, so that reference isn't a bulk crystal's at a set Fermi level. The shift is the doped cell's barrier for electrons less the clean cell's, from the electrostatic potential at the deep atoms of each side, so that it includes any band bending in the first 1 to 2 nm. The barrier for holes changes by as much the other way. A barrier lies between the Fermi level and a band edge of bulk 4H-SiC, and is negative where the Fermi level is in that band. Y was also tried as an interstitial, with DFT only where the potential put that near the lowest. Sites that replace different atoms are compared at the chemical potentials that the crystals SiC and Ti set. It wasn't tried in place of C or Si, where it may lie lower.", "warnings": ["In r²SCAN the fit leaves Ti under a mean tension of 5.9 GPa, which can move a misfitting dopant's energy there by tenths of an eV from a relaxed film's.", "Some of these results are doubtful; see the notes after them."], "dopant_density_in_1e14_per_cm2": 3.05, "segregation_energy_eV": {"from the interior of Ti": {"r2SCAN": 0.13, "HSE06": 0.14}}, "electron_barrier_shift_eV": {"r2SCAN": 0.04, "HSE06": 0.04}, "lowest_site_at_the_interface": {"relaxed_in": "r2SCAN", "place": "the second atomic layer of Ti", "sort": "in place of Ti", "height_over_the_boundary_A": 3.3, "neighbours": "12 Ti at 3.00 to 3.08 Å", "replaces_atom": 69}, "barriers_eV": {"r2SCAN": {"clean": {"for electrons": 0.95, "for holes": 1.65}, "doped": {"for electrons": 0.99, "for holes": 1.61}}, "HSE06": {"clean": {"for electrons": 1.06, "for holes": 2.08}, "doped": {"for electrons": 1.1, "for holes": 2.04}}}, "at_a_lower_density_in_r2SCAN": {"dopant_density_in_1e14_per_cm2": 0.76, "segregation_energy_eV": {"from the interior of Ti": 0.11}, "electron_barrier_shift_eV": 0.01, "neighbours_at_the_interface": "12 Ti at 2.97 to 3.24 Å"}, "sites": [{"relaxed_in": "r2SCAN", "place": "the first atomic layer of Ti", "sort": "in place of Ti", "height_over_the_boundary_A": 1.2, "neighbours": "1 C at 2.83 Å, 3 Si at 2.85 Å and 9 Ti at 2.95 to 3.09 Å", "replaces_atom": 71, "counts_as_the_interface": true, "energy_eV": {"r2SCAN": 0.01, "HSE06": 0.02}, "electron_barrier_shift_eV": {"r2SCAN": 0.13, "HSE06": 0.17}}, {"relaxed_in": "r2SCAN", "place": "the second atomic layer of Ti", "sort": "in place of Ti", "height_over_the_boundary_A": 3.3, "neighbours": "12 Ti at 3.00 to 3.08 Å", "replaces_atom": 69, "counts_as_the_interface": true, "energy_eV": {"r2SCAN": 0.0, "HSE06": 0.0}, "electron_barrier_shift_eV": {"r2SCAN": 0.04, "HSE06": 0.04}}, {"relaxed_in": "r2SCAN", "place": "the interior of Ti", "sort": "in place of Ti", "height_over_the_boundary_A": 7.7, "neighbours": "12 Ti at 3.00 to 3.08 Å", "replaces_atom": 97, "counts_as_the_interface": false, "energy_eV": {"r2SCAN": -0.13, "HSE06": -0.14}}], "change_in_an_electrons_potential_energy": {"about": "In r²SCAN, with the dopant on that lowest site: the median over the other atoms in slices of 4 Å, against the deep atoms of 4H-SiC.", "height_over_the_boundary_A": [-24, -22, -18, -14, -10, -6, -2, 2, 7, 10, 13, 17], "eV": [0.0, 0.0, 0.0, 0.0, 0.0, -0.01, -0.01, 0.0, 0.0, -0.04, -0.04, -0.04]}, "structures": {"about": "Cartesian positions in Å, both relaxed in r²SCAN. The doped one has the lowest site at the interface, and began from PET-MAD's relaxed structure. Atoms count from 1.", "cell": [[6.1552, 0.0, 0.0], [-3.0776, 5.3306, 0.0], [0.0, 0.0, 55.9466]], "boundary_z": 31.84, "held_atoms": [1, 2, 9, 10, 17, 18, 25, 26, 33, 34, 35, 36, 100, 101, 105, 106, 110, 111, 115, 116, 117, 118, 119, 120], "clean": ["C 6.144 0.008 7.600", "Si 1.528 4.450 8.190", "C 1.528 4.450 10.075", "Si -0.011 3.562 10.710", "C -0.011 3.562 12.601", "Si 1.528 4.450 13.229", "C 1.528 4.450 15.113", "Si 6.144 0.008 15.748", "C 4.606 2.673 7.600", "Si 3.067 1.785 8.190", "C 3.067 1.785 10.075", "Si 1.528 0.896 10.710", "C 1.528 0.897 12.601", "Si 3.067 1.785 13.229", "C 3.067 1.785 15.113", "Si 4.606 2.674 15.748", "C 3.067 0.008 7.600", "Si -1.550 4.450 8.190", "C -1.550 4.450 10.075", "Si 3.067 3.562 10.710", "C 3.067 3.562 12.601", "Si -1.550 4.450 13.229", "C -1.550 4.450 15.113", "Si 3.067 0.008 15.748", "C 1.528 2.673 7.600", "Si -0.011 1.785 8.190", "C -0.011 1.785 10.075", "Si 4.606 0.896 10.710", "C 4.606 0.897 12.601", "Si -0.011 1.785 13.229", "C -0.011 1.785 15.113", "Si 1.528 2.674 15.748", "H 6.144 0.008 6.500", "H 4.606 2.673 6.500", "H 3.067 0.008 6.500", "H 1.528 2.673 6.500", "C 6.145 0.009 17.639", "Si 1.528 4.451 18.267", "C 1.529 4.451 20.152", "Si -0.010 3.562 20.786", "C 4.606 2.674 17.639", "Si 3.067 1.785 18.267", "C 3.067 1.786 20.152", "Si 1.529 0.897 20.786", "C 3.067 0.008 17.639", "Si -1.549 4.451 18.267", "C -1.549 4.451 20.152", "Si 3.067 3.562 20.786", "C 1.528 2.674 17.639", "Si -0.011 1.785 18.267", "C -0.010 1.786 20.152", "Si 4.606 0.897 20.786", "C -0.010 3.562 22.677", "Si 1.529 4.451 23.305", "C 1.530 4.451 25.190", "Si 6.146 0.009 25.825", "C 6.147 0.009 27.717", "Si 1.531 4.451 28.342", "C 1.532 4.451 30.221", "Si -0.007 3.562 30.856", "C 4.607 0.897 22.677", "Si -0.010 1.786 23.305", "C -0.009 1.786 25.190", "Si 1.530 2.674 25.825", "C 1.530 2.674 27.717", "Si -0.008 1.786 28.342", "C -0.007 1.786 30.221", "Si 4.610 0.897 30.856", "Ti 4.614 2.675 35.059", "Ti 3.082 1.785 37.312", "Ti -1.547 4.452 32.831", "Ti 3.076 0.009 35.059", "Ti -1.534 4.451 37.312", "Ti -0.008 1.787 32.831", "C 3.068 3.562 22.677", "Si -1.549 4.451 23.305", "C -1.548 4.451 25.190", "Si 3.068 0.009 25.825", "C 3.069 0.009 27.717", "Si -1.547 4.451 28.342", "C -1.546 4.451 30.221", "Si 3.071 3.562 30.856", "C 1.529 0.897 22.677", "Si 3.068 1.786 23.305", "C 3.068 1.786 25.190", "Si 4.607 2.674 25.825", "C 4.608 2.674 27.717", "Si 3.069 1.786 28.342", "C 3.071 1.786 30.221", "Si 1.532 0.897 30.856", "Ti 1.537 2.675 35.059", "Ti 0.005 1.785 37.312", "Ti 1.531 4.452 32.831", "Ti 6.153 0.009 35.059", "Ti 1.543 4.451 37.312", "Ti 3.069 1.787 32.831", "Ti 0.003 0.012 39.539", "Ti 1.542 4.457 41.777", "Ti -0.004 0.022 43.997", "Ti 1.534 4.468 46.282", "Ti -0.005 0.026 48.515", "Ti -1.536 2.678 39.539", "Ti 3.081 1.792 41.777", "Ti -1.543 2.688 43.997", "Ti 3.073 1.803 46.282", "Ti -1.544 2.692 48.515", "Ti 3.080 0.012 39.539", "Ti -1.536 4.457 41.777", "Ti 3.073 0.022 43.997", "Ti -1.544 4.468 46.282", "Ti 3.073 0.026 48.515", "Ti 1.542 2.678 39.539", "Ti 0.003 1.792 41.777", "Ti 1.535 2.688 43.997", "Ti -0.005 1.803 46.282", "Ti 1.534 2.692 48.515", "H 3.073 3.580 49.447", "H 4.612 0.915 49.447", "H -0.005 3.580 49.447", "H 1.534 0.915 49.447"], "doped": ["C 6.144 0.008 7.354", "Si 1.528 4.450 7.944", "C 1.529 4.450 9.829", "Si -0.010 3.562 10.464", "C -0.010 3.563 12.356", "Si 1.529 4.451 12.984", "C 1.530 4.452 14.869", "Si 6.146 0.010 15.504", "C 4.606 2.673 7.354", "Si 3.067 1.785 7.944", "C 3.067 1.785 9.829", "Si 1.529 0.897 10.464", "C 1.529 0.897 12.356", "Si 3.068 1.786 12.984", "C 3.068 1.786 14.869", "Si 4.607 2.675 15.504", "C 3.067 0.008 7.354", "Si -1.550 4.450 7.944", "C -1.549 4.450 9.829", "Si 3.068 3.562 10.465", "C 3.068 3.563 12.356", "Si -1.548 4.451 12.984", "C -1.548 4.452 14.869", "Si 3.069 0.010 15.504", "C 1.528 2.673 7.354", "Si -0.011 1.785 7.944", "C -0.010 1.785 9.829", "Si 4.606 0.897 10.464", "C 4.607 0.897 12.356", "Si -0.009 1.786 12.984", "C -0.009 1.786 14.869", "Si 1.530 2.675 15.504", "H 6.144 0.008 6.254", "H 4.606 2.673 6.254", "H 3.067 0.008 6.254", "H 1.528 2.673 6.254", "C 6.147 0.010 17.395", "Si 1.530 4.452 18.023", "C 1.531 4.453 19.909", "Si -0.008 3.564 20.544", "C 4.608 2.675 17.395", "Si 3.069 1.787 18.023", "C 3.070 1.787 19.909", "Si 1.531 0.899 20.544", "C 3.069 0.010 17.395", "Si -1.547 4.452 18.023", "C -1.547 4.453 19.909", "Si 3.070 3.564 20.544", "C 1.530 2.675 17.395", "Si -0.009 1.787 18.023", "C -0.008 1.787 19.909", "Si 4.609 0.899 20.544", "C -0.007 3.565 22.435", "Si 1.531 4.453 23.064", "C 1.532 4.454 24.950", "Si 6.149 0.012 25.585", "C 6.150 0.012 27.478", "Si 1.533 4.454 28.097", "C 1.533 4.454 29.968", "Si 0.006 3.573 30.626", "C 4.609 0.899 22.435", "Si -0.007 1.788 23.063", "C -0.007 1.788 24.948", "Si 1.532 2.676 25.585", "C 1.532 2.675 27.478", "Si -0.008 1.790 28.105", "C -0.010 1.791 29.989", "Si 4.611 0.887 30.626", "Y 4.619 2.675 34.956", "Ti 3.018 1.753 37.323", "Ti -1.546 4.508 32.563", "Ti 3.027 0.040 34.908", "Ti -1.536 4.527 37.323", "Ti 0.041 1.762 32.561", "C 3.070 3.565 22.435", "Si -1.546 4.453 23.063", "C -1.546 4.454 24.949", "Si 3.070 0.012 25.585", "C 3.070 0.012 27.478", "Si -1.545 4.452 28.105", "C -1.545 4.449 29.987", "Si 3.061 3.572 30.626", "C 1.531 0.899 22.435", "Si 3.070 1.788 23.063", "C 3.071 1.788 24.949", "Si 4.610 2.677 25.584", "C 4.610 2.677 27.476", "Si 3.073 1.790 28.104", "C 3.077 1.792 29.987", "Si 1.534 0.900 30.588", "Ti 1.538 2.624 34.907", "Ti 0.065 1.754 37.324", "Ti 1.532 4.456 32.641", "Ti 6.200 0.038 34.909", "Ti 1.541 4.455 37.235", "Ti 3.025 1.764 32.563", "Ti -0.011 0.007 39.528", "Ti 1.540 4.460 41.778", "Ti -0.003 0.025 43.991", "Ti 1.534 4.469 46.282", "Ti -0.005 0.026 48.515", "Ti -1.536 2.680 39.498", "Ti 3.087 1.799 41.768", "Ti -1.544 2.689 43.997", "Ti 3.073 1.803 46.282", "Ti -1.544 2.692 48.515", "Ti 3.092 0.008 39.528", "Ti -1.537 4.451 41.767", "Ti 3.071 0.025 43.991", "Ti -1.544 4.469 46.282", "Ti 3.073 0.026 48.515", "Ti 1.541 2.696 39.529", "Ti -0.006 1.799 41.770", "Ti 1.534 2.687 43.991", "Ti -0.005 1.803 46.282", "Ti 1.534 2.692 48.515", "H 3.073 3.580 49.447", "H 4.612 0.915 49.447", "H -0.005 3.580 49.447", "H 1.534 0.915 49.447"]}, "notes_on_the_results": {"warnings": ["The clean cell has a built-in field, so its band edges are followed to the boundary, and in r²SCAN its barriers change by 0.02 eV for each Å by which that is placed differently.", "In r²SCAN Y lies lower inside Ti than on any site that was found at the interface."]}, "run_times": ["r²SCAN relaxation in our DFT code, 6 runs (120 atoms): 108 to 180 s each on 16 vCPUs (AMD EPYC).", "search of the dopant's sites with the learned potential PET-MAD (120 atoms): 330 s on 16 vCPUs (Intel Xeon).", "r²SCAN single point in our DFT code, 12 runs (120 atoms): 93 to 356 s each on 16 vCPUs (AMD EPYC).", "HSE06 single point in our DFT code, 8 runs (120 atoms): 161 to 607 s each on 32 vCPUs (AMD EPYC, Intel Xeon).", "r²SCAN relaxation in our DFT code, 3 runs (480 atoms): 293 to 841 s each on 32 vCPUs (AMD EPYC).", "r²SCAN single point in our DFT code, 3 runs (480 atoms): 290 to 774 s each on 32 vCPUs (AMD EPYC).", "r²SCAN band edges of a bulk crystal in our DFT code, 2 runs (8 atoms): 7 s each on 16 vCPUs (AMD EPYC).", "HSE06 band edges of a bulk crystal in our DFT code (8 atoms): 13 s on 16 vCPUs (AMD EPYC)."]}